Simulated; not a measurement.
{"formula": "Y2MnSbO7", "space_group": "Imma", "property": "dielectric response", "method": {"name": "r²SCAN+U (U = 1.7 eV on Mn) finite displacements for the vibrations and the Born charges, by forces and Berry phases, and HSE06 perturbation theory for the electronic permittivity, at 0 K, in its magnetic order", "program": "dft", "known_error": "In our tests of this method on magnetic insulators in which HSE06 gave a value, most of them with a U, the electronic permittivity was typically 5% from the measured one (12 crystals, whose mean errors reached 10%), and the static one typically 7% (15, many measured at room temperature, whose mean errors reached 21%)."}, "notes": ["Perturbation theory here doesn't take r²SCAN with spin, so the electronic permittivity is HSE06's, on the same structure.", "The indices and the reflectance, at normal incidence, hold well below the gap and above the vibrations, and the polarisability is by Clausius and Mossotti's relation. A single permittivity is a mean over directions, and the single index and the reflectance follow from the mean electronic permittivity. The principal indices are listed lowest first, and the birefringence is their spread.", "Tensors have x along a and y in the plane of a and b, and a Born tensor is that of the atom at its site's listed position, with a row for each direction of the field. An element's sites are numbered in the structure's order.", "The listed frequencies are harmonic, at Γ and transverse, with each degenerate set given once. Stability away from Γ wasn't calculated.", "The values leave out spin–orbit coupling.", "The remaining notes are on the crystal's structure and ground state.", "In our tests on oxides, the gap in r²SCAN with a U missed measured ones by 0.5 eV on average, and was about as often too wide as too narrow.", "r²SCAN+U can choose the wrong magnetic order, or give one to a crystal that really has none."], "caution": "Some of these results are doubtful; see the notes after them.", "values": {"static_permittivity": 18.0, "electronic_permittivity": 4.24, "ionic_permittivity": 13.7, "refractive_index": 2.06, "principal_refractive_indices": [1.999, 2.021, 2.155], "birefringence": 0.156, "reflectance_below_the_gap": 0.12, "electronic_polarisability_Å3_per_formula_unit": 16.6, "static_permittivity_tensor": [[15.7, 0, 0], [0, 20.3, 0], [0, 0, 17.9]], "electronic_permittivity_tensor": [[4.64, 0, 0], [0, 4.0, 0], [0, 0, 4.09]], "born_charges_e": [{"site": "Y1", "mean": 3.87, "tensor": [[3.85, 0, 0], [0, 3.84, 0.14], [0, 0, 3.92]]}, {"site": "Y2", "mean": 3.89, "tensor": [[3.86, 0, 0.2], [0, 3.79, 0], [0.16, 0, 4.01]]}, {"site": "Mn", "mean": 3.42, "tensor": [[3.94, 0, -1.16], [0, 3.35, 0], [-0.39, 0, 2.95]]}, {"site": "Sb", "mean": 4.85, "tensor": [[5.04, 0, 0], [0, 4.72, -0.47], [0, -0.36, 4.79]]}, {"site": "O1", "mean": -2.62, "tensor": [[-2.65, 0, 0], [0, -2.57, 0], [0, 0, -2.65]]}, {"site": "O2", "mean": -2.32, "tensor": [[-1.8, 0, 0], [0, -3.07, 0], [0, 0, -2.1]]}, {"site": "O3", "mean": -2.26, "tensor": [[-3.56, 0, 0], [0, -1.52, 0], [0, 0, -1.7]]}, {"site": "O4", "mean": -2.21, "tensor": [[-2.18, -0.05, -0.23], [-0.1, -2.14, -0.2], [-0.37, -0.18, -2.31]]}], "infrared_active_frequencies_cm-1": [36, 100, 105, 112, 136, 150, 172, 175, 184, 186, 192, 205, 228, 245, 257, 274, 283, 325, 331, 331, 349, 349, 373, 394, 398, 425, 437, 454, 470, 477, 534, 625, 646, 667, 734], "permittivity_that_each_adds": [0.97, 0.04, 1.26, 1.32, 0.52, 0.63, 0.0, 0.01, 0.44, 0.3, 0.88, 0.13, 0.77, 0.6, 0.26, 0.21, 0.01, 0.12, 0.12, 0.1, 0.0, 1.4, 0.42, 1.01, 1.26, 0.01, 0.16, 0.0, 0.03, 0.01, 0.35, 0.19, 0.11, 0.08, 0.02], "other_optical_frequencies_cm-1": [82, 89, 129, 197, 204, 233, 233, 289, 291, 303, 305, 317, 344, 415, 427, 429, 434, 491, 495, 523, 544, 549, 574, 580, 696, 704, 737, 769], "highest_polar_longitudinal_frequency_cm-1": 756}, "structure": {"cell": {"a": 7.056, "b": 7.406, "c": 10.249}, "sites": [["Y", "4a", 0, 0, 0], ["Y", "4c", 0.25, 0.25, 0.25], ["Mn", "4d", 0.25, 0.25, 0.75], ["Sb", "4b", 0, 0, 0.5], ["O", "4e", 0, 0.25, 0.1228], ["O", "4e", 0, 0.25, 0.4236], ["O", "4e", 0, 0.25, 0.8296], ["O", "16j", 0.207, 0.0325, 0.6255]], "relaxed_in": "r²SCAN+U (U = 1.7 eV on Mn)", "starting_structure": "a calculated one from the Materials Project"}, "ground_state": {"method": "r²SCAN+U", "program": "dft", "energy_above_hull_meV_per_atom": 8, "magnetic_order": "ferromagnetic", "kind_of_order_is_decided_in_this_method": false}, "notes_on_the_results": {"notes": ["Of the 13.7 that the ions add to the mean permittivity, 1.40 comes from the vibration at 349 cm⁻¹ (kinetic energy 86% O), 1.32 from that at 112 cm⁻¹ (51% Y and 36% Sb) and 1.26 from that at 398 cm⁻¹ (61% O, 19% Sb and 13% Y). The lowest vibration that adds 0.1 or more is at 36 cm⁻¹ (97% Y), and adds 0.97. The polar vibrations' mean frequency, weighted by what each adds and taken over inverse squares, is 110 cm⁻¹.", "The lowest optical vibration's kinetic energy is 97% Y, and the highest one's 100% O.", "Where the gap without exact exchange is narrow or closed, as it is here, HSE06's electronic permittivity can be far off.", "The structure's symmetry forbids piezoelectricity.", "A comparison in PBEsol, with a U of 3.9 eV on Mn, on the crystal relaxed again, gave no result. In PBEsol+U the least direct gap is only 0.25 eV, under our limit of 0.3 eV, below which the response to a field may not be converged. That relaxation, and any run in PBEsol with phonons or Berry phases, count in this record's times, but not in its values.", "The remaining notes are on the crystal's structure and ground state.", "The magnetic order is undecided, since the lowest states are too close to rank with confidence.", "The gap depends on the order: in r²SCAN+U and on the same k-points, another state, with opposed spins and no net moment, has a gap that is 0.25 eV wider."]}, "run_times": {"this_property": ["r²SCAN+U finite-difference Γ-point phonons with their ground state (22 atoms, 144 k-points, spin-polarised): 9.9 min on 16 vCPUs (AMD EPYC).", "r²SCAN+U single point with Berry-phase polarisation, 24 runs (22 atoms, 6×6×6 k-mesh, spin-polarised): 22 to 90 s each on 16 vCPUs (AMD EPYC), summing to 21 min.", "HSE06 single point (22 atoms, 3×3×3 k-mesh, spin-polarised): 2.3 min on 16 vCPUs (AMD EPYC).", "HSE06 DFPT permittivity and Born charges with their ground state (22 atoms, 3×3×3 k-mesh, further k-points of its own for the field's response, spin-polarised): 4.6 min on 32 vCPUs (AMD EPYC).", "PBEsol+U single point, 4 runs (22 atoms, spin-polarised): from 10 s (3×3×3 k-mesh, light settings) to 16 s (45 k-points) on 4 vCPUs (AMD EPYC), summing to 51 s.", "PBEsol+U single point, 2 runs (22 atoms, spin-polarised): 11 s (144 k-points) and 14 s (6×6×6 k-mesh) on 16 vCPUs (AMD EPYC).", "PBEsol+U search for the lowest filling of the orbitals, 2 runs (22 atoms, 2×2×2 k-mesh, spin-polarised, light settings): 7 to 16 s each on 4 vCPUs (AMD EPYC).", "PBEsol+U relaxation (22 atoms, 72 k-points, spin-polarised, 6 steps): 16 s on 16 vCPUs (Intel Xeon).", "PBEsol+U single point with band energies, 2 runs (22 atoms, 144 k-points, spin-polarised): 14 s (bands at 11 k-points) and 50 s (bands at 97 k-points) on 16 vCPUs.", "Together these used 12 vCPU-hours."]}}